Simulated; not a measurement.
{"formula": "Ca2Ag9Sn", "space_group": "R-3m", "property": "optical response and colour of a metal", "method": {"name": "r²SCAN", "program": "dft", "known_error": "In our tests on 21 metals, its reflectance near 633 nm missed the measured one by 4 percentage points in the median, but by 19 to 28 in copper, TiN and AuAl₂, and in an earlier test by 38 in VN."}, "notes": ["The spectrum is that of independent particles, without local fields or spin–orbit coupling. The free electrons' damping isn't calculated, but taken as 0.1 eV. The transitions between bands are smeared by 0.1 eV, and their lifetimes, which would smooth peaks and dips, are left out.", "A reflectance is a flat surface's at normal incidence, and the colour is that of its mirror reflection in daylight. They and ε are means over polarisations. The film is free-standing and has that mean ε, and the sunlight is AM1.5G. The sphere is far smaller than the wavelength, and a value for a range is a mean over photon energy.", "r²SCAN puts the filled d bands of Ag too high, so any transitions from them begin too low, in a true metal by some tenths of an eV.", "The lowest plasmon is taken as the first energy at which ε₁ rises through zero with an ε₂ under 2, or under 5 if that zero is sharp. The strongest peak of energy loss can lie far higher. Over 8 eV ε₁ often grazes zero, so the plasmon can be many eV wide, and another zero could have counted. Its energy hasn't been tested against measurement."], "values": {"unscreened_plasma_energy_of_free_electrons_eV": 4.51, "least_unscreened_plasma_energy_over_polarisations_eV": 4.38, "polarisation_of_plasmon_and_onset": "none, as they are those of the mean ε", "lowest_plasmon_eV": 9.15, "interband_onset_eV": null, "reflectance_percent": {"450 nm": 68, "550 nm": 72, "633 nm": 72, "650 nm": 72}, "permittivity_at_633_nm": {"ε1": -14, "ε2": 15}, "interband_ε2": {"0.5 eV": 77, "0.75 eV": 52, "1 eV": 55, "1.25 eV": 35, "1.5 eV": 25, "2 eV": 14, "3 eV": 4.7, "5 eV": 3.4}, "plasmonic_quality_−ε1/ε2_at_633_nm": 0.96, "colour_CIELAB": {"L*": 88, "a*": -1, "b*": 4, "C*": 4}, "sunlight_absorbed_by_an_opaque_piece_percent": 27, "daylight_through_a_10_nm_film_percent": 30, "width_of_hyperbolic_range_eV": 0.0, "absorption_of_a_small_sphere_in_water_um2_per_um3": {"400 to 700 nm": 26, "700 to 1350 nm": 3.5}, "mean_interband_ε2_from_800_to_2500_nm": 47}, "structure": {"cell": {"a": 5.637, "c": 27.339}, "sites": [["Ca", "6c", 0, 0, 0.366], ["Ag", "3a", 0, 0, 0], ["Ag", "6c", 0, 0, 0.1666], ["Ag", "18h", 0.1645, 0.8355, 0.749], ["Sn", "3b", 0, 0, 0.5]], "relaxed_in": "r²SCAN", "starting_structure": "a calculated one from the Alexandria database"}, "ground_state": {"method": "r²SCAN", "program": "dft", "energy_above_hull_meV_per_atom": 126, "magnetic_order": "none"}, "notes_on_the_results": {"notes": ["The free electrons' plasma energy is 4.51 eV (4.4 across c and 4.7 along c). With the transitions between bands, the lowest plasmon lies at 9.15 eV, where the mean ε₁ rises through zero and ε₂, with the free electrons' part, is 1.1.", "The mean ε₂ of the transitions between bands is already over 1 at 0.3 eV, the lowest energy that is looked at, so no onset is given. A clear window, in which it stays under 1 just above the plasmon, is looked for only where the plasmon lies under 5 eV.", "At 633 nm, depending on the polarisation, it reflects 71% across c and 75% along c, a contrast of 4 points.", "The absorption of a small sphere of it in water has no strong, clear peak between 0.5 and 5 eV, but rises to 118 μm² per μm³ by 5 eV. The sphere's plasmon needs ε₁ near −3.5 and a small ε₂.", "From 3.40 eV to 3.66 eV, ε₁ is negative for one polarisation and positive for another. But to count as hyperbolic it has to be larger in size than ε₂ in both, and no such range is 0.05 eV wide. Within that stretch it comes nearest at 3.52 eV, where ε is −3.7 + 4.1i across c and 1.5 + 6.2i along c."]}, "run_times": {"this_property": ["r²SCAN single point with independent-particle optics (12 atoms, 256 k-points, 186 bands, k·p interpolation between the k-points): 1.9 min on 4 vCPUs (Intel Xeon)."]}}